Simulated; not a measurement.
{"formula": "Zr3CdH", "space_group": "Pm-3m", "property": "Bader charges", "method": {"name": "r²SCAN, with Bader's analysis of the density", "program": "our DFT code", "known_error": "In our tests on over 100 crystals, our DFT code's and VASP's mean charges of an element differed by 0.01 e in the median, and by about 0.3 e at most, in perchlorates, where our DFT code's match a calculation with all the electrons."}, "notes": ["A Bader charge is not an oxidation state: in a salt it's usually smaller, and in an alloy it also counts how the atoms share the space.", "Our own script averages the atoms' charges, and gives any maximum of the density on a bond between two like atoms of a non-metal or metalloid to those atoms.", "Electrons between the atoms, as in an electride, count as an atom's unless the density has a maximum there."], "values": {"mean_charges_e": {"Zr": 0.75, "Cd": -1.43, "H": -0.83}, "mean_basin_volumes_Å3": {"Zr": 18.7, "Cd": 27.1, "H": 6.1}}, "structure": {"cell": {"a": 4.471}, "sites": [["Zr", "3c", 0, 0.5, 0.5], ["Cd", "1a", 0, 0, 0], ["H", "1b", 0.5, 0.5, 0.5]], "relaxed_in": "r²SCAN", "starting_structure": "a calculated one from the Alexandria database"}, "ground_state": {"method": "r²SCAN", "program": "our DFT code", "energy_above_hull_meV_per_atom": 8, "magnetic_order": "none"}, "run_times": {"this_property": ["Our DFT code, r²SCAN single point with Bader charges (5 atoms, 11×11×11 k-mesh): 4 s on 4 vCPUs (AMD EPYC)."]}}